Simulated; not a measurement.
{"material": "amorphous Zn₄₆Sn₂₉Ga₂₀In₅ oxide", "family": "amorphous oxide semiconductors", "design": {"base": "Zn", "second": "Ga", "second_percent": 20, "third": "Sn", "third_percent": 29, "fourth": "In", "fourth_percent": 5}, "nominal_atomic_percent": {"Ga": 8.28, "In": 2.07, "O": 58.59, "Sn": 12.01, "Zn": 19.05}, "method": "One cell of this glass, which learned potentials quenched from the melt and DFT then relaxed. One cell's values scatter about the glass's. Springs kept the hot anions from pairing. So fast a quench leaves more disorder than a real glass has, and the composition may really crystallise or unmix. VASP then calculated the cells in r²SCAN+rVV10 at one k-point, without spin. A cell counts as relaxed if no force is over 0.15 eV/Å. A learned potential proposes how the ions follow a strain or a field, and directions in which it slides are pinned. That can leave one cell's modulus a fifth too high. The moduli are Voigt's averages, an upper bound. Neighbours are counted within 1.32 times the cation's usual distance to its three nearest anions, and their means are over the cations. The mean bond length averages each kind of bond's median. The formation energy is from the elements' crystals and molecules, whose runs had their own cutoff and k-meshes, with no correction. The electrons' responses are plain r²SCAN's. ε∞ is from our DFT code, by perturbation theory on a 3×3×3 mesh, with the cells as VASP had relaxed them. The ions' part of κ is VASP's, with Born charges from a finite field at one k-point. The spectrum is VASP's, of independent electrons on a 3×3×3 mesh, with the empty bands raised by HSE06's shift. Tauc's line is fitted where α is 30,000 to 200,000 per cm, and no gap is given where it ends well below the cells' lowest transitions. The index is at 633 nm, from our DFT code's ε∞, with that spectrum's dispersion.", "check_against_measurements": {"summary": "Against measurements on dense films and bulk glasses of oxides and oxynitrides, this method's mean error, and its root-mean-square error in a change, were: density 1% low and 5% (45 cases); Young's modulus 18% low and 21% (29 cases); index 1% high and 3% (34 cases); dielectric constant κ 3% low and 37% (76 cases); Tauc gap 13% low and 23% (31 cases, and 1 with no value). Over amorphous materials of all sorts, they were 1% high and 2% for 50 bond lengths, and 1% high and 13% for 53 coordination numbers. No formation energy or thermal conductivity was compared. Those cases had ε∞ from VASP's finite field at one k-point, so the index and κ with our DFT code's ε∞ haven't been compared with measurements.", "properties": {"density": {"bar": "met", "least_change_taken_as_resolved": "12%"}, "Young's modulus": {"bar": "missed, with an error in a change of 21% (23% among films), against a bar of 11% and 64% for predicting no change", "least_change_taken_as_resolved": "26%"}, "refractive index": {"bar": "missed, with an error in a change of 4.1% among films, against a bar of 3.5% and 19% for predicting no change", "least_change_taken_as_resolved": "7%"}, "dielectric constant κ": {"bar": "missed, with an error in a change of 37% (45% among films), against a bar of 15% and 90% for predicting no change", "least_change_taken_as_resolved": "57%"}, "mean bond length": {"bar": "missed, with an error in a change of 2.7% among films, against a bar of 2% and 22% for predicting no change", "least_change_taken_as_resolved": "4%"}, "mean coordination number": {"bar": "missed, with an error in a change of 13% (15% among films), against a bar of 10% and 69% for predicting no change", "least_change_taken_as_resolved": "17%"}}}, "atoms_in_the_cell": {"Ga": 8, "In": 2, "O": 58, "Sn": 12, "Zn": 19}, "density_g_per_cm3": 6.075, "youngs_modulus_gpa": 126.14, "mean_coordination": 5.024, "mean_bond_length_angstrom": 2.02, "formation_energy_ev_per_atom": -1.763, "static_dielectric_constant": 14.032, "refractive_index": 2.076, "bulk_modulus_gpa": 119.853, "shear_modulus_gpa": 47.615, "electronic_dielectric_constant": 4.121, "hse06_gap_between_levels_at_gamma_ev": 2.52, "failures": [], "structure_from_the_learned_potential": {"cubic_cell_side_angstrom": 10.615, "positions_angstrom": {"Ga": [[8.872, 3.875, 9.134], [2.866, 8.668, 0.733], [1.249, 6.682, 6.808], [5.688, 7.105, 0.526], [4.643, 9.873, 3.326], [0.382, 3.169, 1.862], [7.266, 10.433, 4.668], [3.906, 4.609, 1.418]], "In": [[6.621, 6.119, 3.382], [4.796, 1.279, 1.265]], "O": [[3.032, 9.669, 9.628], [7.928, 4.401, 7.556], [3.176, 0.662, 7.403], [5.83, 2.489, 7.744], [6.816, 0.761, 0.661], [5.137, 3.206, 2.14], [9.171, 9.239, 7.177], [9.179, 8.044, 9.945], [2.215, 7.623, 2.433], [6.423, 10.268, 3.055], [0.539, 0.829, 6.203], [3.936, 7.343, 10.452], [7.08, 8.674, 5.191], [10.138, 7.105, 1.816], [3.964, 0.976, 3.361], [6.392, 8.682, 10.218], [9.163, 10.003, 1.591], [7.707, 2.921, 10.166], [2.682, 1.482, 0.852], [4.738, 1.422, 9.761], [7.294, 7.341, 7.412], [4.822, 5.178, 7.815], [3.115, 4.964, 3.093], [4.008, 8.729, 4.562], [8.627, 0.031, 9.4], [1.852, 5.832, 8.357], [0.675, 0.316, 9.07], [1.145, 9.396, 0.975], [2.51, 2.939, 8.697], [8.22, 6.045, 4.636], [8.899, 3.229, 5.1], [9.769, 5.192, 10.142], [10.095, 6.303, 6.608], [10.416, 3.468, 8.218], [4.324, 8.097, 7.616], [2.119, 4.897, 0.619], [0.318, 2.815, 0.138], [8.955, 0.338, 4.821], [4.847, 4.437, 10.489], [0.312, 4.706, 3.02], [4.25, 9.609, 1.541], [2.195, 6.057, 5.269], [9.47, 2.339, 2.621], [10.122, 8.313, 4.465], [4.918, 6.278, 2.094], [1.371, 2.413, 3.327], [0.725, 3.337, 5.736], [8.292, 1.716, 7.548], [0.852, 10.462, 3.615], [7.205, 7.538, 1.78], [6.941, 5.984, 10.188], [5.097, 6.369, 4.908], [7.884, 4.951, 1.975], [6.193, 1.162, 5.422], [1.413, 8.484, 6.746], [6.264, 10.269, 8.103], [6.116, 3.873, 4.936], [3.419, 3.265, 5.436]], "Sn": [[1.885, 4.17, 4.397], [10.277, 1.736, 4.482], [8.654, 6.516, 0.607], [7.224, 2.874, 6.249], [9.839, 0.491, 7.712], [6.843, 1.298, 9.232], [8.737, 7.604, 5.801], [1.114, 4.279, 9.554], [3.483, 6.906, 3.802], [2.58, 1.032, 9.525], [10.566, 8.924, 2.588], [7.805, 8.825, 8.699]], "Zn": [[9.006, 4.556, 3.572], [6.637, 5.706, 8.243], [4.897, 2.56, 4.084], [4.665, 4.738, 5.971], [5.013, 0.825, 6.923], [1.148, 6.082, 1.787], [7.206, 9.476, 1.405], [0.7, 9.581, 5.393], [5.482, 7.975, 6.097], [2.158, 0.745, 2.538], [10.245, 9.723, 10.393], [4.87, 9.241, 9.193], [3.681, 6.496, 8.702], [8.494, 1.287, 1.428], [6.576, 4.046, 0.766], [2.814, 9.352, 7.561], [4.486, 3.474, 8.873], [9.825, 4.398, 6.541], [2.141, 2.261, 6.727]]}}, "structure_relaxed_by_dft": {"cubic_cell_side_angstrom": 10.62, "positions_angstrom": {"Ga": [[8.873, 3.871, 9.129], [2.863, 8.673, 0.735], [1.248, 6.686, 6.805], [5.689, 7.105, 0.523], [4.655, 9.878, 3.339], [0.384, 3.16, 1.859], [7.278, 10.437, 4.67], [3.909, 4.612, 1.414]], "In": [[6.62, 6.103, 3.386], [4.8, 1.276, 1.267]], "O": [[3.033, 9.684, 9.637], [7.924, 4.402, 7.551], [3.18, 0.667, 7.408], [5.837, 2.486, 7.745], [6.812, 0.76, 0.658], [5.135, 3.209, 2.134], [9.177, 9.238, 7.182], [9.172, 8.048, 9.959], [2.22, 7.637, 2.441], [6.437, 10.281, 3.048], [0.549, 0.835, 6.205], [3.928, 7.342, 10.457], [7.079, 8.672, 5.186], [10.148, 7.104, 1.817], [3.975, 0.982, 3.368], [6.393, 8.683, 10.221], [9.159, 10.009, 1.597], [7.708, 2.916, 10.173], [2.683, 1.476, 0.864], [4.736, 1.433, 9.766], [7.295, 7.343, 7.415], [4.822, 5.185, 7.812], [3.105, 4.979, 3.089], [4.003, 8.737, 4.58], [8.631, 0.029, 9.402], [1.849, 5.834, 8.359], [0.677, 0.318, 9.063], [1.135, 9.392, 0.969], [2.511, 2.946, 8.704], [8.22, 6.041, 4.641], [8.906, 3.22, 5.109], [9.772, 5.196, 10.139], [10.089, 6.311, 6.621], [10.426, 3.468, 8.213], [4.327, 8.114, 7.629], [2.118, 4.892, 0.616], [0.32, 2.808, 0.126], [8.969, 0.34, 4.863], [4.855, 4.45, 10.482], [0.314, 4.702, 3.021], [4.263, 9.611, 1.546], [2.19, 6.063, 5.262], [9.477, 2.328, 2.624], [10.118, 8.314, 4.464], [4.917, 6.282, 2.1], [1.377, 2.413, 3.334], [0.728, 3.349, 5.74], [8.302, 1.725, 7.561], [0.841, 10.468, 3.612], [7.211, 7.535, 1.792], [6.952, 5.982, 10.194], [5.098, 6.376, 4.908], [7.89, 4.947, 1.979], [6.199, 1.168, 5.419], [1.413, 8.492, 6.747], [6.271, 10.272, 8.108], [6.129, 3.883, 4.925], [3.426, 3.269, 5.434]], "Sn": [[1.89, 4.171, 4.398], [10.29, 1.736, 4.487], [8.662, 6.514, 0.615], [7.229, 2.874, 6.248], [9.844, 0.491, 7.704], [6.845, 1.297, 9.237], [8.735, 7.604, 5.802], [1.109, 4.287, 9.555], [3.485, 6.915, 3.809], [2.574, 1.042, 9.535], [10.563, 8.926, 2.585], [7.807, 8.825, 8.704]], "Zn": [[9.018, 4.552, 3.575], [6.637, 5.705, 8.249], [4.906, 2.566, 4.086], [4.674, 4.743, 5.969], [5.015, 0.821, 6.921], [1.156, 6.085, 1.794], [7.21, 9.473, 1.402], [0.695, 9.585, 5.392], [5.484, 7.975, 6.111], [2.168, 0.743, 2.558], [10.249, 9.735, 10.388], [4.868, 9.259, 9.208], [3.684, 6.5, 8.702], [8.49, 1.284, 1.43], [6.582, 4.039, 0.768], [2.807, 9.364, 7.573], [4.492, 3.475, 8.872], [9.826, 4.407, 6.54], [2.146, 2.266, 6.73]]}}, "run_times": ["r²SCAN response to a field in our DFT code, 4 runs (99 atoms): 26 to 32 s each on one H100."]}